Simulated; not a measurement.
{"formula": "SrLaFeRuO6", "space_group": "Pc", "property": "altermagnetism and spin splitting", "method": {"name": "r²SCAN+U (U = 2.5 eV on Fe)", "program": "dft", "known_error": "Its classing of a given order agreed with a second analysis for all 137 antiferromagnets in our tests, so it is as sure as the calculated order and structure."}, "notes": ["The remaining notes are on the crystal's structure and ground state.", "r²SCAN+U can choose the wrong magnetic order, or give one to a crystal that really has none."], "caution": "The crystal's structure or ground state is in some doubt; see the notes after the results.", "structure": {"cell": {"a": 5.558, "b": 5.549, "c": 9.713, "beta": 125.36}, "sites": [["Sr", "2a", 0, 0.2252, 0], ["La", "2a", 0.4952, 0.2844, 0.5031], ["Fe", "2a", 0.7474, 0.244, 0.2502], ["Ru", "2a", 0.2458, 0.2495, 0.7506], ["O", "2a", 0.001, 0.4752, 0.7826], ["O", "2a", 0.0768, 0.0311, 0.2863], ["O", "2a", 0.4352, 0.477, 0.2214], ["O", "2a", 0.4986, 0.0376, 0.7125], ["O", "2a", 0.5541, 0.262, 1.002], ["O", "2a", 0.927, 0.2425, 0.4993]], "relaxed_in": "r²SCAN+U (U = 2.5 eV on Fe)", "starting_structure": "a calculated one from the Materials Project"}, "values": {"is_altermagnet": false, "largest_spin_moment_within_a_sphere_μB": 3.89, "best_other_order_less_best_altermagnet_meV_per_magnetic_atom": -41}, "ground_state": {"method": "r²SCAN+U", "program": "dft", "energy_above_hull_meV_per_atom": 8, "magnetic_order": "antiferromagnetic"}, "notes_on_the_results": {"notes": ["In the calculated order, spins are opposed in all of the Fe–Ru pairs at 3.89 Å and in all at 3.91 Å. The real crystal's pattern can be another.", "It isn't an altermagnet, since a translation takes one spin's atoms to the other's, which makes the two spins' bands the same at every k-point. Of the orders that were searched, the best altermagnet lies 41 meV per Fe or Ru atom higher. That compares the best order of each sort on the structure and k-points of the search's rougher runs, and so leaves out what each gains by relaxing.", "The remaining notes are on the crystal's structure and ground state.", "Against the structure on which the magnetic orders were first compared, the lowest one's relaxation shifts atoms by up to 0.05 Å.", "The crystal has moments on Ru, which has no U, and in our tests on such compounds the gap in r²SCAN+U was typically a third of HSE06's.", "The ground state leaves out spin–orbit coupling, which is strong on Ru, and can change or remove the moments, and with them the order and any gap."]}}